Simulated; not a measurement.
{"formula": "La2Au4GeSi3", "space_group": "P-4m2", "property": "electric field gradients and quadrupole couplings", "method": {"name": "r²SCAN", "program": "dft", "known_error": "These runs use's own PAW data, which differ from the ground state's."}, "notes": ["The gradients are for atoms at rest. Vzz is the tensor's principal value of largest size. A coupling is the size of eQVzz/h, for the isotope's tabulated quadrupole moment Q (Stone, IAEA, INDC(NDS)-0833, 2021). A site's number counts its element's sites in the structure's order.", "Spin–orbit coupling is left out, which can move the gradients at and beside Au. In our tests it moved some heavy elements' by next to nothing, and Bi's in Bi₂Se₃ by over half."], "caution": "Some of these results are doubtful; see the notes after them.", "structure": {"cell": {"a": 4.44, "c": 10.182}, "sites": [["La", "2g", 0, 0.5, 0.2496], ["Au", "1a", 0, 0, 0], ["Au", "1b", 0.5, 0.5, 0], ["Au", "2g", 0, 0.5, 0.6291], ["Ge", "1c", 0.5, 0.5, 0.5], ["Si", "1d", 0, 0, 0.5], ["Si", "2g", 0, 0.5, 0.8706]], "relaxed_in": "r²SCAN", "starting_structure": "a calculated one from the Alexandria database"}, "values": {"sites": {"La": {"Vzz_1e21_V_per_m2": 3.28, "asymmetry": 0.26, "isotope": "139La", "quadrupole_coupling_size_MHz": 16.3, "highest_NQR_line_MHz": 3.48}, "Au1": {"Vzz_1e21_V_per_m2": -17.4, "asymmetry": 0.0, "Vzz_axis": "along c", "isotope": "197Au", "quadrupole_coupling_size_MHz": 230, "highest_NQR_line_MHz": 115}, "Au2": {"Vzz_1e21_V_per_m2": -17.1, "asymmetry": 0.0, "Vzz_axis": "along c", "isotope": "197Au", "quadrupole_coupling_size_MHz": 226, "highest_NQR_line_MHz": 113}, "Au3": {"Vzz_1e21_V_per_m2": -6.84, "asymmetry": 0.62, "Vzz_axis": "along c (towards a neighbouring Si)", "isotope": "197Au", "quadrupole_coupling_size_MHz": 90.5, "highest_NQR_line_MHz": 48.0}, "Ge": {"Vzz_1e21_V_per_m2": -9.38, "asymmetry": 0.0, "isotope": "73Ge", "quadrupole_coupling_size_MHz": 44.4, "highest_NQR_line_MHz": 7.41}, "Si1": {"Vzz_1e21_V_per_m2": -3.12, "asymmetry": 0.0}, "Si2": {"Vzz_1e21_V_per_m2": 0.11, "asymmetry": 0.13}}}, "ground_state": {"method": "r²SCAN", "program": "dft", "energy_above_hull_meV_per_atom": 20, "magnetic_order": "none"}, "notes_on_the_results": {"notes": ["At Au3, a coarser mesh of k-points changes the gradient by 6%.", "By Löwdin's projections in the DFT code, Au1's d orbitals hold 9.56 electrons, and dxy + dx²−y² − (dxz + dyz)/2 − dz² is +0.02, with z along the axis of Vzz; Au2's d orbitals hold 9.56 electrons, and dxy + dx²−y² − (dxz + dyz)/2 − dz² is +0.02, with z along the axis of Vzz; Au3's d orbitals hold 9.48 electrons, and dxy + dx²−y² − (dxz + dyz)/2 − dz² is +0.02, with z along the axis of Vzz. These counts move charge from anions to cations, so they compare only between sites with like neighbours, and to about 0.03 electron. A positive imbalance makes Vzz more positive, but uneven p orbitals, which aren't counted, often outweigh it.", "The gradient at Au1, Au2 and Au3 is less sure than the known error says. Those of linear gold(I) were 11 to 38% too small, and those of square-planar gold(III) up to 1.9 mm/s off, most of all where the measured one is near zero.", "At La, Ge, Si1 and Si2, a coarser mesh of k-points may change the gradient by up to a quarter, or by 0.04 × 10²¹ V/m² where it is small."]}, "run_times": {"this_property": ["r²SCAN single point with electric field gradients (10 atoms, 1,960 k-points): 2.2 min on 4 vCPUs (Intel Xeon).", "r²SCAN single point with electric field gradients on a coarser k-mesh as a check (10 atoms, 968 k-points): 2.3 min on 4 vCPUs (Intel Xeon).", "r²SCAN single point (10 atoms, 432 k-points): 31 s on 4 vCPUs (AMD EPYC).", "Together these used 20 vCPU-minutes."]}}